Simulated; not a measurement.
{"formula": "Sc3In3HfSe8", "space_group": "R-3m", "property": "refractive index and optical absorption", "method": {"name": "r²SCAN+rVV10 by independent particles, moved to HSE06's gap, without excitons, local fields, phonons or spin–orbit coupling", "program": "dft"}, "notes": ["Coordinates of k are in the reciprocal axes of the conventional cell."], "caution": "Some of these results are doubtful; see the notes after them.", "values": {"refractive_index_at_589_nm": null, "onset_of_direct_absorption_at_1_per_μm_eV": null}, "structure": {"cell": {"a": 7.708, "c": 22.849}, "sites": [["Sc", "9d", 0.5, 0, 0.5], ["In", "9e", 0.5, 0, 0], ["Hf", "3b", 0, 0, 0.5], ["Se", "6c", 0, 0, 0.2334], ["Se", "18h", 0.165, 0.835, 0.5673]], "relaxed_in": "r²SCAN+rVV10", "starting_structure": "a calculated one from the Alexandria database"}, "ground_state": {"method": "r²SCAN+rVV10", "program": "dft", "energy_above_hull_meV_per_atom": 27, "magnetic_order": "none"}, "notes_on_the_results": {"notes": ["The unshifted direct gap is under 0.15 eV. The dipoles grow as one over that gap, and a shift doesn't shrink them, so the absorption near the edge can be far too high. So none of the figures in these notes is given as a value.", "Optical spectrum by independent particles, in the DFT code with r²SCAN+rVV10, without excitons, local fields, phonons or spin–orbit coupling. Every transition is moved up by 0.35 eV, which makes the least direct gap 0.43 eV, as in HSE06. That is also its band gap, to within 0.02 eV.", "The transition across r²SCAN+rVV10's least direct gap, at the zone-boundary point k = (0, 0, 1.5), is forbidden or nearly so: its Kane energy 2|p|²/m is under 0.01 eV. The first one at that point whose mean Kane energy is 1 eV or more lies 1.23 eV higher.", "Averaged over polarisations, absorption reaches 1 per μm (10⁴ cm⁻¹) at 1.61 eV, which is 1.20 eV above the band gap of 0.41 eV, and 10 per μm at 2.15 eV. At 589 nm (2.10 eV) it is 9.0 per μm. Direct absorption that is under 1 per μm, but can still matter in a thick piece, begins at the least direct gap of 0.43 eV.", "The polarisations' onsets lie close together: their spread, from where one reaches 1 per μm to where all do, is 0.04 eV.", "Up to 7 eV, the mean ε₂, smoothed by 0.1 eV, has peaks of 15 at 3.4 eV and 12 at 4.9 eV.", "With the ions held, the mean permittivity is 9.79 in the static limit, for a long-wave index of 3.13 and a birefringence of 0.237. At 589 nm the mean refractive index is 3.77 (3.61 across c and 4.09 along c), with a birefringence of 0.474. That photon's energy lies above the direct gap, so the index there is the real part of a complex one, and can change fast with the wavelength. The mean index rises by 0.1696 from 656 to 486 nm, for an Abbe number of 16.4, which doesn't count, since the crystal absorbs at or near those wavelengths.", "Sunlight (AM1.5G) offers 66.9 mA/cm² above the band gap of 0.41 eV, of which a film 500 nm thick on a mirror, with no reflection at its front, absorbs 32.4. With only the radiative loss of a perfect absorber with that gap, the film's efficiency would be 4.4%.", "The shift exceeds the gap that it corrects, so the strength of the absorption near the edge is uncertain.", "The remaining notes are on the crystal's structure and ground state.", "In r²SCAN+rVV10, a gap as narrow as this crystal's is often half the real one, or less."], "on_the_method": {"known_error": "Our tests don't cover a spectrum that fails its checks."}}, "run_times": {"this_property": ["HSE06 single point with band energies, 2 runs (15 atoms, 50 k-points): 71 s (bands at 2 k-points) and 75 s (bands at 3 k-points) on 16 vCPUs (AMD EPYC).", "r²SCAN+rVV10 single point with independent-particle optics (15 atoms, 108 k-points, 204 bands, k·p interpolation between the k-points): 1.9 min on 4 vCPUs (AMD EPYC).", "r²SCAN+rVV10 single point with independent-particle optics (15 atoms, 108 k-points, 1 k-point for the optics, 40 empty bands): 54 s on 4 vCPUs (AMD EPYC).", "Together these used 50 vCPU-minutes."]}}